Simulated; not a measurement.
{"film": "Ru", "face": "Ru(0001)", "precursor": "RuH2(PF3)4", "co_reactants": ["(CH3)2NNH2"], "about": "A calculated cycle of thermal atomic layer deposition (ALD), in growth on one face of the film itself, so it says nothing of nucleation on another material. Its values are calculated, and use a measurement only where they say so. The precursor and the process may never have been tried, and volatility wasn't calculated. * marks an adsorbed species, (g) a gas and (s) a solid. Formulas show which atoms are joined, and no multiple bonds.", "caveat": "In rev-vdW-DF2's tests of this slab with Cl, CO and an adatom, a finer k-mesh than the energies' moved an energy of adsorption by up to 0.01 eV (0.5%), a wider cell (where the site was the same) by 0.01 eV (0.6%), and more held layers by 0.07 eV (3.3%), where the percentages are of those energies' mean size.", "series": ["Thermal ALD on Ru(0001) with (CH3)2NNH2, in which the metal's precursor changes", "Thermal ALD on Ru(0001) from RuH2(PF3)4, in which the co-reactant changes", "Thermal ALD from RuH2(PF3)4 and (CH3)2NNH2, in which the film or its face changes"], "conditions": "RuH2(PF3)4 at 10 Pa for 2 s, then (CH3)2NNH2 at 100 Pa for 10 s, each followed by 5 s in vacuum.", "method": {"slab": "The slab was cut from the crystal at rev-vdW-DF2's lattice (a = 2.711, c = 4.276 Å), and is 6.4 Å thick, with its lowest 50% of atoms held.", "dft": "Plane-wave PAW DFT in our DFT code. Each adsorbed fragment and each step was calculated alone on a slab about 11 to 14 Å wide. Learned potentials proposed poses and paths, and rev-vdW-DF2 gave the structures and the adsorbates' harmonic vibrations. r²SCAN+rVV10, optB88-vdW and RPBE are single points on those. optB88-vdW is close kin to rev-vdW-DF2, so their agreement shows little. RPBE has no dispersion, and can leave a molecule unbound on those structures, which acts as a false barrier to its landing, so its kinetics means little for bulky precursors.", "network": "The steps were listed by rule: the loss of each ligand, the scissions of small fragments, chosen transfers of H and of ligands, and the ways to volatile products. A step outside that list may be faster. A metal complex or silane that any of our cycles doses is taken only in the pose in which it lands, even where a step makes it on the face. Some have a form that is lower by 0.2 to about 2 eV, so such a step can be far too slow. A larger ligand breaks down only by the one or two routes that a rough search with the learned potential PET-MAD found easiest, and takes H in one order. That choice matters: for one Ru precursor, adding other cycles' carbon fragments cut the growth 7 to 600 times, and the precursor's own deposition thousands of times.", "rates": "Harmonic transition-state theory, on the adsorbates' own modes less a saddle's lowest, with those under 50 cm⁻¹ raised to that, and ideal gases with their full entropy. There's no tunnelling, and equivalent paths count once. Diffusion and a molecule's landing in its adsorbed state are assumed to have no barrier. An atom joins or leaves a solid, with no barrier, as a bare adatom. On a flat face a lone one usually lies well above the solid, so the last ligand may leave more easily at a real step or island. A metal atom can also do so with one of the face's O, as at a kink, and in a further run with one halogen. Either can give etching, which may or may not be real. Where DFT's layers of a compound film's own elements, or of Al or Zn, gather into islands, atoms also pass straight between those and the solids, which can speed etching as well as growth, though a step's values are a lone adatom's. Other atoms first have to leave theirs.", "simulation": "Our own mean-field rate equations, with 15 sites a nm² and nothing fitted to measurements, ran from the clean face for up to 100 cycles. Residues can go on building up for thousands, so even a growth that isn't marked as still changing may later fall, or stop. By-products never return, one with a metal, Si or B but no C or H leaves no faster than its vapour pressure in that functional allows (where it isn't also a reactant, and the calculated solids and 100 Pa of O2 can make it up; RPBE's is often many powers of ten above the others', and can give false etching), and the face keeps its structure. In a cycle, residues stay on top and block the face, and a solid that their chemical potentials favour is only noted. The precursor was also run by itself, on the steps that all its cycles on this face share, and once more with its metal's carbides, nitrides, oxides and phosphides free to grow and one atomic layer of the film within reach. Any carbon of its own can also become graphite, with no barrier, in a third such run, and in no other. In those three its own O, and its N except on a nitride, are crowded as its other fragments are. No other solid has a surface of its own, so the model can miss the growth of an oxide that ends a real window. The cycles ended sooner only where they repeated exactly, or were very slow to integrate. Any others are marked as still changing if their deposit varied by over 5% plus 0.005 atoms a nm² in the last 30, unless they swing. A swing's mean can depend on the time steps. Bare foreign adatoms that are under 1e-20 a site name no solid, unless the face also holds islands of them, or bare carbon chains.", "crowding": "A fragment's binding weakens as in DFT's layers of it, or of one with the same two or more atoms other than H, and steeply beyond the densest, which a small cell can make too sharp for a large ligand. Any other, and NH3, is raised by the layer's spreading pressure times its van der Waals footprint, and if it's volatile by at most its binding. Any attraction in DFT's layers is left out, unless single atoms gather into islands. A gas with a calculated vapour pressure counts as volatile above 1e-4 Pa, a sharp switch that can itself start or stop the growth. Only this cycle's own layers lend their curves, so another cycle on this face may crowd the same fragment differently. A molecule that may lie on top of the layer takes almost no room, so one that evaporates slowly can pile up past a layer. A metal complex's saddle is raised as its reactants are, and any other by the mean of its two sides. There are no hydrogen bonds between unlike species, so NH3 and H2O are hindered too much. In 5678 of our rev-vdW-DF2 calculations of a fragment or a saddle in a layer of another, made after this rule was chosen, the mean rise was 0.52 eV, and 0.80 eV by this rule, whose mean error was 0.50 eV (77% of the rises' mean size). 40% of those layers were of O, CO, Cl or F, and 75% on pure metals. A full layer can jam, since a step's products need their whole size in it, which can give a false lack of growth. Growth can be very sensitive to those sizes: making one residue 7% smaller cut one cycle's a hundredfold, and giving fragments that differ only in H their own sizes, in place of one, moved some onsets by over 200 K, in several functionals alike. The model also assumes that H crowds only H, that bare metal atoms crowd only each other, that a co-reactant's own O, N, halogen, Si, B, Al or Zn species crowd only each other (but for O beside a halide or oxide precursor), and that all the rest crowd each other. In DFT's layers those groups do crowd each other. The assumption stands in for a real layer's defects and for reactions on top of it, so the groups' amounts can add up to more than a real face holds. One further run has a single group. Where a layer was calculated in two cells, and its lone fragment binds more strongly in the wider one than in the narrower, that gain is left out, as is any smaller repulsion."}, "checks_against_measurements": ["This model missed our pass mark against published processes (70% of each outcome right, and temperatures within 50 K, better than guessing their median and 75% in order). So did an earlier version, whose cases guided its changes. It ran at its own doses, on flat faces, and is fitted to no case, but wasn't built blind to any. Growth counted, self-limited or not, at any temperature that the paper tried, unless one foreign solid stayed favoured. The figures are rev-vdW-DF2's. Its new cases are too few for a pass. Of 6 processes that grew the metal, it grew it in 3, but all of those are just old cases with one more dose. In 6 that grew an oxide or a nitride, it grew no metal, but nothing else either. For 7 precursors, its temperatures of decomposition were a mean 219 K from the published ones (42% of the absolute temperature; +162 K with its sign), or 120 K (23%; +40 K) if their carbon can become graphite, against 85 K for guessing their median. Many of the published ones are only upper bounds, and one is disputed. On the old cases, which are no test of the changes, it grew the metal in 19 of the 24 that did (RPBE in 4, and rev-vdW-DF2 in 2 if every adsorbate crowds every other), and wrongly in 3 of the 11 that didn't. It was off by 78 K (16%; +58 K) in 18 lowest reported temperatures of growth, against 47 K for guessing, and by 267 K (50%; +255 K) in 8 of decomposition, or 126 K (24%; +37 K) with graphite, against 86 K. Temperatures outside 50 to 650 °C count as those ends, and without graphite 9 of the 15 precursors didn't decompose below 650 °C. Most of the processes that grew the metal burn the ligands of Ru, Rh or Ir, and none confirms the model's growth from a chloride, or of a silicide or an aluminide.", "Against the tabulated enthalpies of 26 whole reactions of 12 precursors (halides, carbonyls and RuO₄), for each molecule of precursor, the mean absolute error was 1.57 eV (47% of the mean size) in rev-vdW-DF2, 1.59 (47%) in r²SCAN+rVV10, 1.94 (57%) in optB88-vdW and 1.76 (52%) in RPBE. Every one was too far uphill in every method, so the methods' spread doesn't show this error. VASP repeated three of them in all but RPBE, and was a further 0.05 to 0.36 eV uphill (2% to 13% of the error). In rev-vdW-DF2, 93 differences between them of over 0.3 eV (5.1 on average) were 15% off, and 95% had the right sign. So rev-vdW-DF2 missed our pass mark (0.5 eV and 15%). For 3 that burn two precursors' ligands, the mean absolute error was 5.53 eV (8.9% of the mean size) in rev-vdW-DF2, 4.46 (7.1%) in r²SCAN+rVV10, 5.67 (9.1%) in optB88-vdW and 4.88 (7.8%) in RPBE. So rev-vdW-DF2 missed our pass mark (the same).", "Against 15 barriers of small molecules on Ru, Rh, Ir and NiAl, derived from measurements (three are those of functionals that match molecular beams, one of them RPBE), the mean absolute error was 0.41 eV (46% of the mean size) in rev-vdW-DF2, 0.50 (55%) in r²SCAN+rVV10, 0.35 (39%) in optB88-vdW and 0.16 (18%) in RPBE. On average rev-vdW-DF2 put the 7 from the gas 0.56 eV (77%) too low, the 5 splittings on the surface 0.29 eV (31%) too low and the 3 recombinations 0.28 eV (22%) too high. In rev-vdW-DF2, 29 differences between them of over 0.2 eV (0.87 on average) were 58% off, and 86% had the right sign. So rev-vdW-DF2 missed our pass mark (0.2 eV and 25%, with differences under 50% off and 85% right in sign). RPBE met it. Trends between faces are barely tested. No measured case had a halogen, a precursor or a large ligand, or was on Mo or a silicide.", "Against 9 binding energies of H, O and small molecules on Ru, Rh and Ir, derived from measurements, the mean absolute error was 0.33 eV (29% of the mean size) in rev-vdW-DF2, 0.49 (43%) in r²SCAN+rVV10, 0.33 (29%) in optB88-vdW and 0.29 (25%) in RPBE. In rev-vdW-DF2, all of them were too strong. RPBE's error is mostly that of NH₃ and two alkanes, which it binds too weakly or not at all. In rev-vdW-DF2, 7 differences between them of over 0.2 eV (0.61 on average) were 25% off, and 100% had the right sign. So rev-vdW-DF2 missed our pass mark (0.2 eV and 25%, with differences under 50% off and 85% right in sign). Trends between faces are barely tested. No measured case had a halogen, a precursor or a large ligand, or was on Mo or a compound."], "this_network": {"fragments": 75, "steps": {"with a saddle": 116, "with no saddle on their lowest proposed path": 1, "with an estimated top": 2, "dropped, since a fragment of theirs falls apart by itself": 1}, "layers": 14}, "how_steps_are_given": "Each functional's list is the reaction energy and the barrier (electronic, in eV), and log10 of the rate constant per second at 200, 300 and 400 °C. All are for the bare face, and count from reactants that lie apart, so crowding changes them. A rate is the constant times each reactant's coverage, and a landing's is for one site at its dose's pressure. The bonds and the prefactor are rev-vdW-DF2's, and the prefactor goes with the electronic barrier at 300 °C. The lists of fastest steps rank only scissions, chosen transfers and desorption, and not additions or most other reverse steps, which may be faster.", "cycle": {"simulation": "rev-vdW-DF2's at 125 °C", "outcome": "unlimited growth, with solid C favoured", "its last cycle's balance for each Ru atom, to two figures, without traces but with side reactions, which an endless supply of gas can make huge": "RuH2(PF3)4(g) + 1.2 (CH3)2NNH2(g) → Ru(s) + 4 PF3(g) + 2.4 HCN(g) + 4.6 H2(g)", "route": "One closed route along that cycle's net flows, for one unit of Ru. Others run beside it, so its net reaction needn't be the balance. On balance this route takes up no (CH3)2NNH2.", "net": {"reaction": "RuH2(PF3)4(g) → Ru(s) + 4 PF3(g) + H2(g)", "electronic energy, and free energy at 200, 300 and 400 °C with each gas at 1 bar, in eV": {"rev-vdW-DF2": [2.13, -1.07, -1.68, -2.27], "r²SCAN+rVV10": [3.19, -0.01, -0.61, -1.21], "optB88-vdW": [2.1, -1.1, -1.7, -2.29], "RPBE": [1.66, -1.54, -2.14, -2.73]}, "agreement": "The functionals agree on the sign at 300 °C, where they differ by up to 1.53 eV, or 100% of its mean size.", "by_other_methods": {"about": "Enthalpy at 298 K, partly from measurement. The gases and the solid's free atoms are in each method, in Gaussians, with rev-vdW-DF2's vibrations. The atoms condense by their elements' measured enthalpies of sublimation (CRC Handbook, 2000), and a compound forms from its elements in rev-vdW-DF2. It has no spin–orbit coupling, whose lowering of a heavy atom would put deposition further downhill. No rate or simulation uses it. Against the tabulated enthalpies of 12 reductions of gaseous halides and oxides by H₂, the mean absolute error was 0.46 eV (20% of the mean size) in ωB97M-V, 0.55 (23%) in ωB97M(2) and 0.35 (15%) in CCSD(T). So ωB97M-V missed our pass mark (0.5 eV and 15%). On the 26 reactions by which the slabs' methods were checked, the mean absolute error was 0.72 eV (21% of the mean size) in ωB97M-V, 0.85 (25%) in ωB97M(2) and 0.32 (9.4%) in CCSD(T). On the 3 that burn ligands, the mean absolute error was 1.68 eV (2.7% of the mean size) in ωB97M-V, 1.68 (2.7%) in ωB97M(2) and 0.32 (2.1%) in CCSD(T) (on the 1 that gave a value). No scored case had Rh or Ir.", "enthalpy_at_25_°C_eV": {"CCSD(T)": 2.31, "ωB97M-V": 1.9, "ωB97M(2)": 2.57}}}, "doses": [{"dose": "RuH2(PF3)4", "sum": "RuH2(PF3)4(g) → Ru(s) + 4 PF3(g) + H2(g)", "steps": [{"step": "RuH2(PF3)4(g) → RuH2(PF3)4*", "rev-vdW-DF2": [-0.66, 0.0, 3.6, 3.5, 3.5], "r²SCAN+rVV10": [-1.07, 0.0, 3.6, 3.5, 3.5], "optB88-vdW": [-0.89, 0.0, 3.6, 3.5, 3.5], "RPBE": [0.8, 0.8, -10.3, -8.6, -7.4]}, {"step": "RuH2(PF3)4* → RuH2(PF3)3* + PF3*", "note": "Its lowest proposed path had no saddle. Any further barrier is the height of a pose on that path over the lowest one. In DFT further bonds parted beyond its top.", "rev-vdW-DF2": [-3.24, 0.0, 13.0, 13.1, 13.1], "r²SCAN+rVV10": [-3.52, 0.0, 13.0, 13.1, 13.1], "optB88-vdW": [-3.0, 0.0, 13.0, 13.1, 13.1], "RPBE": [-2.78, 0.0, 13.0, 13.1, 13.1], "log10_prefactor": 13.1}, {"step": "RuH2(PF3)3* → RuH(PF3)3* + H*", "rev-vdW-DF2": [-0.18, 0.13, 11.6, 11.8, 12.0], "r²SCAN+rVV10": [-0.2, 0.14, 11.5, 11.8, 12.0], "optB88-vdW": [-0.19, 0.1, 11.9, 12.1, 12.3], "RPBE": [-0.15, 0.18, 11.0, 11.4, 11.7], "bonds_at_the_saddle": "Ru–H 2.34 Å", "log10_prefactor": 13.0}, {"step": "RuH(PF3)3* → Ru(PF3)3* + H*", "rev-vdW-DF2": [-0.15, 0.12, 11.4, 11.6, 11.8], "r²SCAN+rVV10": [-0.17, 0.12, 11.4, 11.6, 11.8], "optB88-vdW": [-0.15, 0.12, 11.4, 11.6, 11.8], "RPBE": [-0.12, 0.19, 10.6, 11.0, 11.2], "bonds_at_the_saddle": "Ru–H 2.39 Å", "log10_prefactor": 12.7}, {"step": "Ru(PF3)3* → Ru(PF3)2* + PF3*", "rev-vdW-DF2": [-0.15, 0.42, 8.2, 8.9, 9.5], "r²SCAN+rVV10": [-0.29, 0.38, 8.6, 9.3, 9.8], "optB88-vdW": [-0.1, 0.4, 8.3, 9.0, 9.6], "RPBE": [0.03, 0.57, 6.5, 7.5, 8.3], "bonds_at_the_saddle": "Ru–P 3.30 Å", "log10_prefactor": 12.6}, {"step": "Ru(PF3)2* → Ru(PF3)* + PF3*", "rev-vdW-DF2": [-0.6, 8.4, 9.1, 9.6], "r²SCAN+rVV10": [-0.61, 0.47, 7.4, 8.3, 8.9], "optB88-vdW": [-0.58, 0.35, 8.8, 9.4, 9.9], "RPBE": [-0.52, 0.31, 9.1, 9.7, 10.1], "bonds_at_the_saddle": "Ru–P 3.33 Å", "log10_prefactor": 12.5}, {"step": "Ru(PF3)* → Ru* + PF3*", "rev-vdW-DF2": [-0.04, 0.44, 8.1, 8.9, 9.5], "r²SCAN+rVV10": [0.0, 0.52, 7.3, 8.3, 8.9], "optB88-vdW": [-0.04, 0.46, 7.9, 8.8, 9.4], "RPBE": [-0.13, 0.47, 7.9, 8.7, 9.3], "bonds_at_the_saddle": "Ru–F 3.34 Å", "log10_prefactor": 12.8}, {"step": "PF3* → PF3(g)", "times": "4", "rev-vdW-DF2": [1.81, 1.81, -1.8, 1.3, 3.5], "r²SCAN+rVV10": [2.24, 2.24, -6.4, -2.5, 0.3], "optB88-vdW": [1.8, 1.8, -1.7, 1.5, 3.6], "RPBE": [1.21, 1.21, 4.6, 6.6, 8.0], "log10_prefactor": 17.2}, {"step": "2 H* → H2*, with no saddle by assumption", "note": "Many starts of H2* fell apart as they relaxed on the learned potential PET-MAD, so the simulation lets it split and rejoin with no saddle, beside any path that has one. DFT didn't test that.", "reaction_energy_eV": {"rev-vdW-DF2": 0.71, "r²SCAN+rVV10": 0.77, "optB88-vdW": 0.67, "RPBE": 0.66}}, {"step": "H2* → H2(g)", "rev-vdW-DF2": [0.52, 0.52, 9.1, 9.9, 10.5], "r²SCAN+rVV10": [0.69, 0.69, 7.3, 8.5, 9.3], "optB88-vdW": [0.44, 0.44, 9.9, 10.6, 11.1], "RPBE": [0.28, 0.28, 11.6, 12.0, 12.3], "log10_prefactor": 14.5}, {"step": "Ru* → Ru(s)", "reaction_energy_eV": {"rev-vdW-DF2": -1.34, "r²SCAN+rVV10": -1.37, "optB88-vdW": -1.26, "RPBE": -1.24}}]}]}, "competing_reactions": {"fastest_steps_of_each_reactant_and_ligand": {"RuH2(PF3)4*": [{"step": "RuH2(PF3)4* → RuH(PF3)4* + H*", "rev-vdW-DF2": [-2.07, 0.0, 13.0, 13.1, 13.1], "r²SCAN+rVV10": [-2.5, 0.0, 13.0, 13.1, 13.1], "optB88-vdW": [-1.78, 0.0, 13.0, 13.1, 13.1], "RPBE": [-0.87, 0.0, 12.3, 12.1, 11.9], "bonds_at_the_saddle": "Ru–H 2.78 Å", "log10_prefactor": 13.1}, {"step": "RuH2(PF3)4* → RuH2(PF3)3* + PF3*", "values": "as above"}, {"step": "RuH2(PF3)4* + H* → RuH(PF3)4* + H2*", "note": "Its top isn't a converged saddle, but is held where a learned potential's was.", "rev-vdW-DF2": [-1.35, 0.0, 13.0, 13.1, 13.1], "r²SCAN+rVV10": [-1.73, 0.0, 13.0, 13.1, 13.1], "optB88-vdW": [-1.12, 0.0, 13.0, 13.1, 13.1], "RPBE": [-0.22, 0.59, 6.2, 7.3, 8.0], "log10_prefactor": 13.1}, {"step": "RuH2(PF3)4* → RuH2(PF3)4(g)", "rev-vdW-DF2": [0.66, 0.66, 11.3, 12.4, 13.1], "r²SCAN+rVV10": [1.07, 1.07, 7.0, 8.8, 10.1], "optB88-vdW": [0.89, 0.89, 8.9, 10.4, 11.4], "RPBE": [-0.8, 0.0, 13.0, 13.1, 13.1], "log10_prefactor": 18.2}], "(CH3)2NNH2*": [{"step": "(CH3)2NNH2* → N(CH3)2* + NH2*", "rev-vdW-DF2": [-1.45, 0.34, 10.3, 10.8, 11.2], "r²SCAN+rVV10": [-1.55, 0.44, 9.3, 10.0, 10.4], "optB88-vdW": [-1.44, 0.3, 10.7, 11.2, 11.5], "RPBE": [-1.33, 0.34, 10.3, 10.8, 11.2], "bonds_at_the_saddle": "N–N 1.93 Å", "log10_prefactor": 13.8}, {"step": "(CH3)2NNH2* → CH3N(CH2)NH2* + H*", "rev-vdW-DF2": [-0.5, 0.55, 8.1, 8.9, 9.5], "r²SCAN+rVV10": [-0.57, 0.54, 8.2, 9.0, 9.5], "optB88-vdW": [0.66, 7.0, 7.9, 8.6], "RPBE": [-0.31, 0.7, 6.5, 7.6, 8.3], "bonds_at_the_saddle": "C–H 1.45 Å", "log10_prefactor": 13.7}, {"step": "(CH3)2NNH2* → (CH3)2NNH2(g)", "rev-vdW-DF2": [1.81, 1.81, -0.5, 2.6, 4.8], "r²SCAN+rVV10": [2.06, 2.06, -3.3, 0.4, 2.9], "optB88-vdW": [1.81, 1.81, -0.5, 2.6, 4.8], "RPBE": [0.49, 0.49, 13.0, 13.1, 13.1], "log10_prefactor": 18.5}], "PF3*": [{"step": "PF3* → PF2* + F*", "rev-vdW-DF2": [-0.05, 0.91, 3.2, 4.9, 6.1], "r²SCAN+rVV10": [-0.09, 0.92, 3.1, 4.8, 5.9], "optB88-vdW": [-0.01, 0.94, 2.9, 4.6, 5.8], "RPBE": [0.13, 1.07, 1.5, 3.5, 4.9], "bonds_at_the_saddle": "F–P 2.11 Å", "log10_prefactor": 12.9}, {"step": "PF3* → PF3(g)", "values": "as above"}]}, "the_precursor_alone": {"about": "One dose and purge of the precursor on the clean face at 400 °C, in rev-vdW-DF2's simulation.", "gases_given_off_less_taken_up_per_nm2": {"PF3(g)": 27, "HF(g)": 16, "RuH2(PF3)4(g)": -8.2, "H2(g)": 0.45}, "left_on_each_nm2": {"PF*": 3.3, "P*": 3.0}, "one_of_its_routes": "RuH2(PF3)4(g) → Ru(s) + 10/3 PF3(g) + 2 HF(g) + 2/3 P*", "steps": [{"step": "RuH2(PF3)4(g) → RuH2(PF3)4*", "values": "as above"}, {"step": "RuH2(PF3)4* → RuH(PF3)4* + H*", "values": "as above"}, {"step": "RuH(PF3)4* → RuH(PF3)3* + PF3*", "note": "Its top isn't a converged saddle, but is held where a learned potential's was.", "rev-vdW-DF2": [-1.35, 0.0, 13.0, 13.1, 13.1], "r²SCAN+rVV10": [-1.23, 0.0, 13.0, 13.1, 13.1], "optB88-vdW": [-1.4, 0.0, 13.0, 13.1, 13.1], "RPBE": [-2.05, 0.0, 13.0, 13.1, 13.1], "log10_prefactor": 13.1}, {"step": "RuH(PF3)3* → Ru(PF3)3* + H*", "values": "as above"}, {"step": "Ru(PF3)3* → Ru(PF3)2* + PF3*", "values": "as above"}, {"step": "Ru(PF3)2* → Ru(PF3)* + PF3*", "values": "as above"}, {"step": "Ru(PF3)* → Ru* + PF3*", "values": "as above"}, {"step": "PF3* → PF2* + F*", "times": "2/3", "values": "as above"}, {"step": "PF3* → PF3(g)", "times": "10/3", "values": "as above"}, {"step": "PF2* → PF* + F*", "times": "2/3", "rev-vdW-DF2": [-0.2, 0.62, 6.5, 7.6, 8.4], "r²SCAN+rVV10": [-0.28, 0.7, 5.6, 6.9, 7.8], "optB88-vdW": [-0.19, 0.62, 6.5, 7.7, 8.5], "RPBE": [-0.06, 0.73, 5.4, 6.7, 7.6], "bonds_at_the_saddle": "P–F 2.14 Å", "log10_prefactor": 13.1}, {"step": "PF* → F* + P*", "times": "2/3", "rev-vdW-DF2": [0.04, 0.87, 4.0, 5.6, 6.7], "r²SCAN+rVV10": [-0.04, 0.96, 3.0, 4.8, 6.0], "optB88-vdW": [-0.01, 0.82, 4.6, 6.1, 7.1], "RPBE": [0.21, 0.98, 2.9, 4.7, 5.9], "bonds_at_the_saddle": "F–P 2.16 Å", "log10_prefactor": 13.3}, {"step": "F* + H* → HF*", "times": "2", "rev-vdW-DF2": [0.79, 1.14, 1.8, 3.9, 5.3], "r²SCAN+rVV10": [0.95, 1.31, 0.1, 2.4, 4.1], "optB88-vdW": [0.78, 1.16, 1.6, 3.7, 5.2], "RPBE": [0.57, 1.05, 2.9, 4.7, 6.1], "bonds_at_the_saddle": "F–H 1.29 Å", "log10_prefactor": 13.9}, {"step": "HF* → HF(g)", "times": "2", "rev-vdW-DF2": [0.22, 0.22, 11.9, 12.2, 12.3], "r²SCAN+rVV10": [0.33, 0.33, 10.7, 11.2, 11.5], "optB88-vdW": [0.23, 0.23, 11.7, 12.0, 12.2], "RPBE": [-0.04, 0.0, 13.0, 13.1, 13.1], "log10_prefactor": 14.1}, {"step": "Ru* → Ru(s)", "values": "as above"}]}, "by_thermodynamics": {"about": "Each reactant's most favourable overall reaction by itself or with the film, whatever its rate, among the calculated solids and this network's gases, by rev-vdW-DF2's free energy at 300 °C.", "RuH2(PF3)4": {"reaction": "1/3 Ru(s) + RuH2(PF3)4(g) → 2/3 Ru2P(s) + 10/3 PF3(g) + 2 HF(g)", "electronic energy, and free energy at 200, 300 and 400 °C with each gas at 1 bar, in eV": {"rev-vdW-DF2": [2.17, -1.15, -1.81, -2.45], "r²SCAN+rVV10": [3.14, -0.18, -0.83, -1.48], "optB88-vdW": [2.32, -1.0, -1.65, -2.3], "RPBE": [1.67, -1.65, -2.3, -2.95]}, "agreement": "The functionals agree on the sign at 300 °C, where they differ by up to 1.47 eV, or 89% of its mean size."}, "(CH3)2NNH2": {"reaction": "(CH3)2NNH2(g) → N2(g) + 2 CH4(g)", "electronic energy, and free energy at 200, 300 and 400 °C with each gas at 1 bar, in eV": {"rev-vdW-DF2": [-1.71, -3.26, -3.54, -3.81], "r²SCAN+rVV10": [-1.76, -3.32, -3.59, -3.87], "optB88-vdW": [-1.83, -3.38, -3.66, -3.94], "RPBE": [-2.3, -3.86, -4.13, -4.41]}, "agreement": "The functionals agree on the sign at 300 °C, where they differ by up to 0.59 eV, or 16% of its mean size."}}, "decomposition_in_the_gas": {"method": "Single points in Gaussian bases in our DFT code, on PBE0-D3(BJ) structures, for the single steps that a search with the learned potential OrbMol-v2 found likeliest. Saddles have transition-state theory's rates, and bonds that break without one a ceiling, from rejoining at every collision. The rates are for 10 Pa of the vapour in 100 Pa of N2, and are forward ones alone, so less is lost where the products rejoin. Surfaces, chains and routes of several steps aren't counted, and can be far faster. Against 5 measured rates of silanes' and aluminium alkyls' eliminations at high pressure, the rates were off by a mean factor of 18.1 in ωB97M-V, 19.8 in PBE0-D3(BJ) and 86.0 in r²SCAN-D4. As free-energy barriers, in ωB97M-V, 8 differences between them of over 0.2 eV (0.68 on average) were 29% off, and 100% had the right sign. So ωB97M-V missed our pass mark (tenfold, with differences under 50% off and 85% right in sign). No transition metal's rate was checked, nor the slowing at low pressure. These rates aren't in the simulation.", "RuH2(PF3)4": {"fastest_at_400_°C": "RuH2(PF3)4 → RuH2(PF3)3 + PF3", "log10 of a ceiling on the calculated channels' forward rate per second at 200, 300 and 400 °C": {"ωB97M-V": [-0.7, 2.8, 5.2], "PBE0-D3(BJ)": [-0.5, 2.6, 4.9], "r²SCAN-D4": [-0.1, 2.9, 5.0], "ωB97M(2)": [-1.4, 1.9, 4.3], "CCSD(T)": [-1.1, 2.2, 4.7]}}, "(CH3)2NNH2": {"fastest_at_400_°C": "(CH3)2NNH2 → N(CH3)2 + NH2", "log10 of a ceiling on the calculated channels' forward rate per second at 200, 300 and 400 °C": {"ωB97M-V": [-9.6, -4.9, -1.7], "PBE0-D3(BJ)": [-8.5, -4.0, -1.1], "r²SCAN-D4": [-6.3, -2.5, 0.1], "ωB97M(2)": [-10.2, -5.3, -2.0], "CCSD(T)": [-9.4, -4.7, -1.6]}}}}, "simulated_growth": {"about": "Simulated every 25 °C. Growth is the metal's atoms a nm² in the last cycle, and counts from 0.15. It's unlimited, as in chemical vapour deposition, if it's over 30 or if a dose of the precursor by itself still deposits over a quarter as much after 200 to 1,900 s of it, on the shared steps, which lack any traps or routes that this cycle's add. That deposit may then still be changing, by tenfold or more. What one reactant deposits otherwise is named at about that share, and etching is a net loss of the metal. Such rates assume an endless supply of gas. Self-limited growth needn't be saturated, since the cycle may clear the residues that stop a reactant by itself. A window is where growth is self-limited, the metal's share of the deposit is within 9 at.% of the film's, the precursor doesn't go on depositing with its residues, and no foreign solid is named. One is named only if it's favoured at the end of every dose (in unlimited growth, of the precursor's), among the elements and the incomplete set of compounds, nearly all binary, that were calculated. The face also has to hold over one atom a nm² of each of its foreign elements, even if only in whole ligands, so a solid may be favoured within a window too. Of several, the one that gains most for each of its atoms is named, though another may be more stable. All four functionals put every checked deposition from a halide, a carbonyl or RuO4 too far uphill, by about half of its enthalpy's mean size, so a lack of growth, or etching, may be false even where they agree.", "rev-vdW-DF2": {"outcomes": {"50 to 100 °C": "no growth of Ru, with solid C favoured", "125 to 275 °C": "unlimited growth, with solid C favoured", "300 to 650 °C": "unlimited growth"}, "°C": [100, 150, 200, 250, 300, 350, 400], "Ru in a cycle": [0, 0.31, 0.47, 0.58, 0.49, 0.8], "Ru from the precursor alone": [0.27, 0.31, 0.28, 0.34, 0.41, 0.49, 0.59], "still_changing_in_the_last_cycle": "300 and 625 to 650 °C", "at_100_°C_where_the_cycles_give_no_growth": {"left_on_each_nm2": {"CH*": 9.2, "NH*": 5.7, "N*": 3.5, "PF*": 3.0}, "most_limiting_step": "CH* + N* → HCN*, in the dose and purge of (CH3)2NNH2. Its barrier on the bare face is 1.74 eV. Made ten times faster both ways, it raises the growth a few cycles later from 4.2e-06 to 0.19, the most of 25 tried that pile up no residue. Over the last 20 of 200 more cycles the mean growth is 0.19 with that haste, and 4.2e-06 without."}}, "r²SCAN+rVV10": {"outcomes": {"50 to 125 °C": "no growth of Ru, with solid C favoured", "150 to 300 °C": "unlimited growth, with solid C favoured", "325 to 350 °C": "unlimited growth", "375 to 600 °C": "unlimited growth, with solid Ru2P favoured; the precursor by itself deposits more if its residues can form Ru2P", "625 to 650 °C": "unlimited growth; the precursor by itself deposits more if its residues can form Ru2P"}, "°C": [100, 150, 200, 250, 300, 350, 400], "Ru in a cycle": [0, 0.26, 0.46, 0.52, 0.7, 0.51, 0.6], "Ru from the precursor alone": [0.29, 0.25, 0.3, 0.35, 0.43, 0.5, 0.47], "the same if its residues can form solids": [0.29, 0.25, 0.3, 0.35, 0.43, 0.52, 0.78], "still_changing_in_the_last_cycle": "325 °C", "earlier_cycles_that_did_grow_where_the_last_doesn't,_if_ten_or_more": {"50 °C": 10}, "at_125_°C_where_the_cycles_give_no_growth": {"left_on_each_nm2": {"CH*": 11, "NH*": 11, "H*": 4.0, "PF*": 1.6}, "most_limiting_step": "CH* + N* → HCN*, in the dose and purge of (CH3)2NNH2. Its barrier on the bare face is 1.90 eV. Made ten times faster both ways, it raises the growth a few cycles later from 8.7e-05 to 0.22, the most of 26 tried that pile up no residue. Over the last 20 of 200 more cycles the mean growth is 0.22 with that haste, and 8.7e-05 without."}}, "optB88-vdW": {"outcomes": {"50 to 75 °C": "no growth of Ru, with solid C favoured", "100 to 200 °C": "unlimited growth, with solid C favoured", "225 to 650 °C": "unlimited growth"}, "°C": [100, 150, 200, 250, 300, 350, 400], "Ru in a cycle": [0.2, 0.37, 0.5, 0.52, 0.43, 0.49, 0.61], "Ru from the precursor alone": [0.34, 0.36, 0.31, 0.35, 0.43, 0.44, 0.36], "still_changing_in_the_last_cycle": "250 and 575 to 650 °C", "at_75_°C_where_the_cycles_give_no_growth": {"left_on_each_nm2": {"CH*": 12, "NH*": 11, "PF*": 0.78, "H*": 0.55}, "most_limiting_step": "NH* → H* + N*, in the dose and purge of (CH3)2NNH2. Its barrier on the bare face is 1.12 eV. Made ten times faster both ways, it raises the growth a few cycles later from 0.01 to 0.19, the most of 19 tried that pile up no residue. Over the last 20 of 200 more cycles the mean growth is 0.19 with that haste, and 0.01 without."}}, "RPBE": {"outcomes": {"50 to 275 °C": "no growth of Ru, with solid C favoured", "300 to 650 °C": "no growth of Ru"}, "°C": [100, 150, 200, 250, 300, 350, 400], "Ru in a cycle": [0, 0, 0, 0, 0, 0, 0], "Ru from the precursor alone": [0, 0, 0, 0, 0, 0, 0], "at_400_°C_where_the_cycles_give_no_growth": {"left_on_each_nm2": {"N*": 5.8, "CN*": 0.52}, "most_limiting_step": "RuH2(PF3)4(g) → RuH2(PF3)4*, in the dose and purge of RuH2(PF3)4. Its barrier on the bare face is 0.80 eV. Made ten times faster both ways, it raises the growth a few cycles later from 4.3e-07 to 8.1e-07, the most of 49 tried that pile up no residue. Over the last 20 of 200 more cycles the mean growth is 8.1e-07 with that haste, and 4.3e-07 without."}}, "rev-vdW-DF2, if every adsorbate crowds every other": {"50 to 150 °C": "no growth of Ru, with solid C favoured", "175 to 200 °C": "unlimited growth, with solid C favoured", "225 to 400 °C": "no growth of Ru", "425 to 650 °C": "unlimited growth"}}, "one_simulated_cycle": {"about": "Cycle 100 of rev-vdW-DF2's simulation at 125 °C, on each nm². Only the largest amounts are given.", "doses": [{"dose": "RuH2(PF3)4", "gases_given_off_less_taken_up": {"PF3(g)": 0.84, "H2(g)": 0.31, "RuH2(PF3)4(g)": -0.21, "HCN(g)": 0.061}, "left_after_its_purge": {"CH*": 8.3, "N*": 5.7, "PF*": 3.4, "NH*": 2.6, "H*": 1.3, "CN*": 0.053}}, {"dose": "(CH3)2NNH2", "gases_given_off_less_taken_up": {"H2(g)": 0.66, "HCN(g)": 0.44, "(CH3)2NNH2(g)": -0.25}, "left_after_its_purge": {"CH*": 8.4, "N*": 5.5, "PF*": 3.4, "NH*": 2.9, "H*": 1.2}}]}, "simulated_window_up_to_400_°C": {"rev-vdW-DF2": "none", "r²SCAN+rVV10": "none", "optB88-vdW": "none", "RPBE": "none", "agreement": "No functional has one.", "rev-vdW-DF2, if every adsorbate crowds every other": "none"}}